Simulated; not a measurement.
{"formula": "C19H11NO2", "space_group": "Pc", "property": "Bader charges", "method": {"name": "r²SCAN+rVV10, with Bader's analysis of the density", "program": "our DFT code", "known_error": "In our tests on over 100 crystals, our DFT code's and VASP's mean charges of an element differed by 0.01 e in the median, and by about 0.3 e at most, in perchlorates, where our DFT code's match a calculation with all the electrons."}, "notes": ["Sites are numbered by element in the order of the structure's list, and are given only where an element's atoms differ by 0.05 e or more.", "A Bader charge is not an oxidation state: in a salt it's usually smaller, and in an alloy it also counts how the atoms share the space.", "Our own script averages the atoms' charges, and gives any maximum of the density on a bond between two like atoms of a non-metal or metalloid to those atoms."], "caution": "The crystal's structure or ground state is in some doubt; see the notes after the results.", "values": {"mean_charges_e": {"C": 0.15, "H": 0.07, "O": -1.15, "N": -1.27}, "charges_of_unlike_sites_e": {"C1": 0.0, "C2": -0.03, "C3": 0.44, "C4": -0.03, "C5": 0.02, "C6": 0.02, "C7": -0.03, "C8": 0.95, "C9": 0.46, "C10": -0.03, "C11": 0.0, "C12": 0.12, "C13": 0.46, "C14": -0.02, "C15": -0.01, "C16": 0.44, "C17": 0.0, "C18": -0.02, "C19": 0.05, "H1": 0.04, "H2": 0.05, "H3": 0.16, "H4": 0.13, "H5": 0.07, "H6": 0.04, "H7": 0.07, "H8": 0.04, "H9": 0.1, "H10": 0.05, "H11": 0.05}, "mean_basin_volumes_Å3": {"C": 10.2, "H": 6.5, "O": 14.7, "N": 22.1}}, "structure": {"cell": {"a": 5.772, "b": 3.737, "c": 29.77, "beta": 94.27}, "sites": [["C", "2a", 0, -0.0194, 0], ["C", "2a", 0.0388, 0.4003, 0.8009], ["C", "2a", 0.0741, 0.4096, 0.213], ["C", "2a", 0.2409, 0.4361, 0.2875], ["C", "2a", 0.2622, 0.3364, 0.243], ["C", "2a", 0.4715, 0.1837, 0.9336], ["C", "2a", 0.5093, 0.063, 0.8906], ["C", "2a", 0.5574, 0.458, 0.5904], ["C", "2a", 0.6528, 0.1384, 0.966], ["C", "2a", 0.7201, 0.0961, 0.3811], ["C", "2a", 0.7234, 0.3964, 0.6845], ["C", "2a", 0.7776, 0.3938, 0.1045], ["C", "2a", 0.8434, 0.4508, 0.1515], ["C", "2a", 0.8519, 0.3277, 0.7702], ["C", "2a", 0.8663, -0.0232, 0.9579], ["C", "2a", 0.8646, 0.143, 0.0302], ["C", "2a", 0.8696, 0.4226, 0.7251], ["C", "2a", 0.8994, 0.1419, 0.4141], ["C", "2a", 0.9152, 0.2164, 0.0764], ["H", "2a", 0.028, 0.3266, 0.8359], ["H", "2a", 0.0611, 0.2671, 0.4063], ["H", "2a", 0.0825, 0.1191, 0.0901], ["H", "2a", 0.1726, 0.1215, 0.5085], ["H", "2a", 0.3103, 0.3083, 0.9416], ["H", "2a", 0.3838, 0.3854, 0.3124], ["H", "2a", 0.4168, 0.207, 0.2324], ["H", "2a", 0.3727, 0.0923, 0.8639], ["H", "2a", 0.5512, 0.2839, 0.6795], ["H", "2a", 0.6968, 0.1987, 0.7808], ["H", "2a", 0.7429, 0.1885, 0.3472], ["O", "2a", 0.0579, 0.3318, 0.1681], ["O", "2a", 0.6518, 0.2407, 0.0098], ["N", "2a", 0.3797, 0.3208, 0.582]], "relaxed_in": "r²SCAN+rVV10", "starting_structure": "a measured one from the Crystallography Open Database"}, "ground_state": {"method": "r²SCAN+rVV10", "program": "our DFT code", "energy_above_hull_meV_per_atom": 266, "magnetic_order": "none"}, "notes_on_the_results": {"notes": ["The remaining notes are on the crystal's structure and ground state.", "Its volume ends 7% smaller than in the measured structure from which it began. The calculation leaves out thermal and zero-point expansion.", "In our tests on crystals of molecules, so narrow a gap in r²SCAN+rVV10 was typically 25 to 40% narrower than HSE06's, which may itself be too narrow."]}, "run_times": {"this_property": ["Our DFT code, r²SCAN+rVV10 single point with Bader charges (66 atoms, 60 k-points): 51 s on 16 vCPUs (AMD EPYC)."]}}